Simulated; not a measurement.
{"film": "amorphous Hf₂Si₂O₅N₂", "guest": "Ba", "charge": "+2", "method": "Plane-wave PAW DFT in our DFT code, at Γ, in fixed periodic cells with one added atom of the guest. Many starts were proposed by a learned potential, and r²SCAN found every structure here, with a cutoff of 330 eV, coarse grids and a held total spin. Energies are single points at those structures, with a free spin and the program's search for lower electronic states, in r²SCAN, r²SCAN+rVV10 and PBEsol at 570 eV, and in HSE06 and DD-PBE0 at 510 eV. (The cutoffs are smooth, and the program's warnings quote their upper ends, 10% higher.) Another method may prefer another site, spin or path than r²SCAN's. DD-PBE0 is PBE0 with 1/ε∞ of exact exchange, here 0.27. A full shell with a wide gap was tested for a magnetic state only in r²SCAN. There is no spin–orbit coupling, and no thermal or zero-point term. A cell's highest filled and lowest empty Kohn–Sham levels are given where they lie at the guest, shifted for its images, which can put them outside the gap.", "cells": "The film is modelled by 6 periodic cells, with no surface, which were chosen from 12 for a low energy, a wide gap and few dangling bonds. First the learned potential PET-MAD-S 1.6 quenched them from the melt at a median rate of about 70 K/ps, with springs to keep hot anions from pairing. r²SCAN, in an earlier build of our DFT code, then aged each by keeping whichever of over 100 local disturbances lowered it, and r²SCAN+rVV10 relaxed it to zero stress. This record uses 2 of them.", "check_against_measurements": "This film and charge haven't been checked. In the method's main check, which it missed, singly charged ions' barriers in SiO₂ and As₂Se₃ were about a quarter too low. Six looser comparisons were from 56% too low to 31% too high, and four disputed or doubtful measurements were missed by factors of 2 to 9.", "known_errors": "Cells' barriers scatter by a median 21% of their mean. A missed chain leaves a barrier too high, and a missed site too low. Searched twice as hard from another seed, 11 barriers under 2.8 eV moved by a mean of 7% (37% at worst). Higher ones are usually too high: 11 moved by a mean of 12% (39% at worst), mostly downwards. The RPA, at r²SCAN's structures, differed from 113 full shells' barriers by a mean of 4%, and VASP's r²SCAN from 14 barriers by 1%. In cells four times as large, 9 barriers at charge +1 moved by a mean of 1.4%, and 3 other saddles weren't found again. Real films have rarer and deeper traps, and other defects, than a few small cells do.", "film_alone": {"atoms_in_a_cell": {"Hf": 20, "N": 20, "O": 50, "Si": 20}, "density_g_per_cm3": 6.31, "r²SCAN_permittivity_at_Γ_as_a_median_of_three_cells": {"static": 11.9, "optical": 3.76}, "gap_at_Γ_eV": {"r²SCAN": 3.48, "r²SCAN+rVV10": 3.44, "PBEsol": 3.03, "HSE06": 4.38, "DD-PBE0": 5.3}}, "definitions": "A cell's barrier is the highest top on the lowest chain of hops found that takes the guest from its lowest site to a site at least 10 Å away, and counts from the lowest site. The search, in r²SCAN, pulled the guest from the low sites in many directions, ran elastic bands between some of them, converged the saddles that mattered, and relaxed to both sides of each. The other methods were run only at the first site and r²SCAN's one or two highest tops, so they can miss their own highest. It's that atom's own barrier, with no field and no other defect. The charge is the whole cell's, and the barrier has no correction for its images. The film's strain energy is that of its atoms as they stand, with the guest taken away, over the untouched film. Its lasting change compares the last site with the first, each emptied and relaxed. Two of the film's atoms count as bonded up to 0.33 Å over their covalent radii's sum, unless both are Si, Ge, B or P and they share two or more N, O or C neighbours. A bond is listed as broken or made only if their distance also changes by over 0.5 Å, and a metal's contacts with metals, Si or Ge aren't listed.", "this_charge's_mean_energy_over_the_stablest_at_mid-gap_eV": {"r²SCAN": 0.0, "HSE06": 0.0}, "mean_barrier_eV": {"r²SCAN": 4.44, "r²SCAN+rVV10": 4.42, "PBEsol": 3.83, "HSE06": 4.38, "DD-PBE0": 4.4}, "methods_spread_percent_of_r²SCAN's": 14, "methods_agree_on_the_cells'_order": true, "rates": {"about": "log₁₀ of the rate a second of such a move, from each method's mean barrier, with an assumed prefactor of 10¹³ a second, no field, and the film and the charge unchanged. An error of 0.2 eV is 1.5 powers of ten at 400 °C.", "100 °C": {"r²SCAN": -47.0, "r²SCAN+rVV10": -46.7, "PBEsol": -38.7, "HSE06": -46.2, "DD-PBE0": -46.4, "r²SCAN's_slowest_and_fastest_cells": [-55.0, -38.9]}, "400 °C": {"r²SCAN": -20.2, "r²SCAN+rVV10": -20.1, "PBEsol": -15.7, "HSE06": -19.8, "DD-PBE0": -19.9, "r²SCAN's_slowest_and_fastest_cells": [-24.7, -15.8]}}, "by_cell": {"cell 1": {"search": "4 paths that a learned potential proposed, 513 pulls (53 of them drawing together atoms of the film that had lost a bond) and 16 bands met 168 sites and 41 converged saddles, in 20,096 force calls, of which the last 7,214 gained little or nothing.", "barrier_eV": {"r²SCAN": 5.03, "r²SCAN+rVV10": 5.07, "PBEsol": 4.33, "HSE06": 4.84, "DD-PBE0": 4.88}, "r²SCAN": {"lowest_site": {"film's_bonds_changed": {"broken": {"Hf–O": 9, "Hf–N": 2, "Si–O": 1}, "made": {"Hf–O": 9, "Hf–N": 8, "Si–O": 1}}, "neighbours_Å": "O 2.61, O 2.63, O 2.65, O 2.74, O 2.84, O 2.88, O 3.06, O 3.16, N 3.38", "guest's_Bader_charge_e": 1.64, "cell's_moment_μB": 0, "film's_strain_energy_eV": 1.48, "atoms_within_3.6_Å_of_the_guest_xyz": "O 1.58 -0.99 1.83; O 0.36 1.64 -2.03; O -0.87 -2.33 0.93; O -1.40 -0.43 -2.32; O -0.54 2.59 1.01; O -1.26 0.07 2.58; O 2.40 1.44 1.24; Si -0.62 0.80 -2.99; O 0.46 -2.55 -1.81; Hf -0.05 -1.83 2.82; N 2.89 -0.69 -1.61; Si 2.89 0.00 1.92"}, "highest_top": {"distance_from_the_lowest_site_Å": 10.5, "film's_bonds_changed_since_then": {"broken": {"Hf–O": 8, "Hf–N": 7, "Si–N": 1, "Si–O": 1}, "made": {"Hf–O": 10, "Hf–N": 3, "Si–N": 1, "Si–O": 2}}, "neighbours_Å": "O 2.35, N 2.39, O 2.61, N 2.63, O 2.69, O 3.07, O 3.30", "guest's_Bader_charge_e": 1.53, "cell's_moment_μB": 0, "highest_filled_level": {"over_the_film's_valence_edge_eV": -0.16, "share_on_the_guest": 0.05}, "film's_strain_energy_eV": 4.23, "atoms_within_3.6_Å_of_the_guest_xyz": "O -1.63 -0.69 1.55; N 1.90 -1.44 0.24; O 1.98 0.55 -1.61; N -1.66 1.97 0.54; O -1.11 1.27 -2.10; Si 2.30 -1.08 -1.32; Si -2.60 0.60 1.13; Si -1.12 2.51 -1.01; O 0.54 2.79 -1.14; O 1.23 -1.71 -2.42; O -2.10 -2.46 -0.66; Si 1.48 1.95 -2.24; Hf 1.10 -3.02 1.01; N -3.37 0.10 -0.32; O 1.01 2.77 1.89"}, "hops": [{"top_eV": 3.4, "top_is": "the highest point of a pull or a band, as no saddle converged", "neighbours_at_the_top_Å": "O 2.40, N 2.59, O 2.61, O 2.61, O 2.64, O 2.71, N 3.05, O 3.08, O 3.22", "next_site_eV": 0.87, "neighbours_there_Å": "O 2.44, O 2.49, O 2.76, O 2.77, O 2.79, O 2.90, O 3.04, N 3.36", "guest_moves_Å": 2.7, "film's_largest_move_Å": 1.7, "lesser_sites_passed": 1}, {"top_eV": 4.82, "top_is": "the highest point of a pull or a band, as no saddle converged", "neighbours_at_the_top_Å": "O 2.37, O 2.38, O 2.51, N 2.81, O 3.12, N 3.14", "next_site_eV": 0.41, "neighbours_there_Å": "O 2.64, O 2.65, O 2.66, O 2.81, O 2.83, O 2.89, O 2.94, O 3.01, N 3.27", "guest_moves_Å": 2.9, "film's_largest_move_Å": 1.8, "lesser_sites_passed": 5}, {"top_eV": 3.68, "neighbours_at_the_top_Å": "O 2.65, O 2.67, O 2.72, O 2.74, O 2.77, O 2.82, N 2.82, O 2.96, N 3.07, O 3.11, O 3.34", "next_site_eV": 1.46, "neighbours_there_Å": "O 2.54, O 2.61, O 2.66, O 2.70, O 2.74, O 2.80, O 3.19, O 3.38", "guest_moves_Å": 6.8, "film's_largest_move_Å": 3.0, "lesser_sites_passed": 11}, {"top_eV": 2.69, "neighbours_at_the_top_Å": "O 2.52, O 2.66, O 2.67, O 2.73, O 2.76, O 2.79, O 3.21, O 3.29", "next_site_eV": 1.35, "neighbours_there_Å": "O 2.52, O 2.66, O 2.67, O 2.71, O 2.79, O 2.83, O 3.19, O 3.21", "guest_moves_Å": 0.2, "film's_largest_move_Å": 1.4, "lesser_sites_passed": 1}, {"top_eV": 3.68, "neighbours_at_the_top_Å": "O 2.56, O 2.59, O 2.69, O 2.70, O 2.75, O 2.90, O 3.04, N 3.08, O 3.10", "next_site_eV": 1.19, "neighbours_there_Å": "O 2.45, O 2.61, O 2.73, O 2.75, O 2.91, N 2.97, N 3.00, O 3.06, O 3.12", "guest_moves_Å": 1.1, "film's_largest_move_Å": 3.4, "lesser_sites_passed": 3}, {"top_eV": 5.03, "neighbours_at_the_top_Å": "O 2.35, N 2.39, O 2.61, N 2.63, O 2.69, O 3.07, O 3.30", "next_site_eV": 2.67, "neighbours_there_Å": "O 2.54, O 2.57, O 2.61, N 2.67, O 2.68, O 2.78, N 2.95, O 3.10, N 3.26", "guest_moves_Å": 4.7, "film's_largest_move_Å": 1.3, "lesser_sites_passed": 2}], "film's_bonds_changed_at_the_end": {"broken": {"Hf–O": 7, "Hf–N": 5, "Si–N": 1, "Si–O": 1}, "made": {"Hf–O": 12, "Hf–N": 3, "Si–N": 1, "Si–O": 2}}, "lasting_change_in_the_film_eV": 1.01}}, "cell 2": {"search": "5 paths that a learned potential proposed, 220 pulls and 7 bands met 53 sites and 21 converged saddles, in 8,434 force calls, of which the last 4,717 gained little or nothing.", "barrier_eV": {"r²SCAN": 3.85, "r²SCAN+rVV10": 3.78, "PBEsol": 3.32, "HSE06": 3.92, "DD-PBE0": 3.92}, "r²SCAN": {"lowest_site": {"film's_bonds_changed": "none", "neighbours_Å": "O 2.80, O 2.85, O 2.88, O 3.03, O 3.17, N 3.17, N 3.20", "guest's_Bader_charge_e": 1.7, "cell's_moment_μB": 0, "film's_strain_energy_eV": 1.09, "atoms_within_3.6_Å_of_the_guest_xyz": "O -0.10 -1.92 2.03; O 2.46 1.25 -0.72; O -1.03 -2.29 -1.41; O 0.71 1.72 -2.39; O -2.52 -1.43 1.27; N 1.34 -2.87 -0.10; N -1.83 1.12 -2.37; Si 1.10 -2.92 1.67; N -0.47 0.61 3.48; Si -0.43 1.13 -3.35; Si 0.16 -3.37 -1.20"}, "highest_top": {"distance_from_the_lowest_site_Å": 7.4, "film's_bonds_changed_since_then": {"broken": {"Hf–O": 3, "Si–O": 1}, "made": {"Hf–O": 3}}, "neighbours_Å": "O 2.26, O 2.53, O 2.92, O 2.98, O 3.18, Hf 3.22, O 3.22, N 3.26, O 3.31, N 3.36, O 3.39", "guest's_Bader_charge_e": 1.57, "cell's_moment_μB": 0, "film's_strain_energy_eV": 5.0, "atoms_within_3.6_Å_of_the_guest_xyz": "O -0.07 1.47 -1.72; O 0.09 2.07 1.46; O -2.24 1.02 1.58; O 2.83 -0.73 0.59; O -2.90 -1.19 0.54; Si -1.10 1.68 2.51; Hf 1.85 -2.42 1.04; O 2.67 1.75 -0.43; N -1.80 -1.97 -1.87; O 0.64 -1.81 2.70; N -0.01 -3.29 0.69; O 0.78 -2.74 -1.85; N -0.49 -0.59 -3.40; O -0.62 0.44 3.45; Hf -2.04 -2.92 -0.03; Si -0.24 3.01 -1.92"}, "hops": [{"top_eV": 3.32, "neighbours_at_the_top_Å": "O 2.66, O 2.69, O 2.98, N 3.02, N 3.09, N 3.16, O 3.26", "next_site_eV": 1.89, "neighbours_there_Å": "O 2.64, O 2.65, O 3.00, N 3.17, O 3.27, N 3.39, N 3.39", "guest_moves_Å": 1.2, "film's_largest_move_Å": 2.3, "lesser_sites_passed": 3}, {"top_eV": 3.63, "neighbours_at_the_top_Å": "O 2.52, O 2.59, O 2.63, N 2.71, N 2.74, N 2.79, O 3.40", "next_site_eV": 2.09, "neighbours_there_Å": "O 2.46, O 2.71, O 2.75, O 2.80, O 2.84, N 2.94, O 3.02, N 3.04", "guest_moves_Å": 5.8, "film's_largest_move_Å": 1.3, "lesser_sites_passed": 4}, {"top_eV": 3.85, "neighbours_at_the_top_Å": "O 2.26, O 2.53, O 2.92, O 2.98, O 3.18, Hf 3.22, O 3.22, N 3.26, O 3.31, N 3.36, O 3.39", "next_site_eV": 0.8, "neighbours_there_Å": "O 2.59, O 2.60, O 2.61, O 2.69, O 2.75, N 3.05, O 3.24, O 3.30, N 3.35", "guest_moves_Å": 2.0, "film's_largest_move_Å": 2.2, "lesser_sites_passed": 1}, {"top_eV": 2.77, "top_is": "the highest point of a pull or a band, as no saddle converged", "neighbours_at_the_top_Å": "O 2.50, O 2.71, N 2.72, O 2.80, O 2.85, O 2.90, O 2.96, O 2.99", "next_site_eV": 0.84, "neighbours_there_Å": "O 2.61, O 2.61, O 2.71, O 2.71, O 2.71, N 3.02, O 3.14, O 3.25, N 3.38", "guest_moves_Å": 0.1, "film's_largest_move_Å": 0.4}, {"top_eV": 2.26, "neighbours_at_the_top_Å": "O 2.68, O 2.69, O 2.69, N 2.70, O 2.84, O 3.13, O 3.13, O 3.15, O 3.18, Hf 3.26, N 3.39", "next_site_eV": 1.3, "neighbours_there_Å": "O 2.54, O 2.66, N 2.67, N 2.67, O 2.87, O 3.03, O 3.16", "guest_moves_Å": 3.5, "film's_largest_move_Å": 2.5, "lesser_sites_passed": 2}, {"top_eV": 2.58, "neighbours_at_the_top_Å": "O 2.52, O 2.62, O 2.66, O 2.67, O 2.98, N 3.05", "next_site_eV": 1.47, "neighbours_there_Å": "O 2.81, O 2.82, O 2.87, O 2.87, N 2.92, N 3.00, Hf 4.17", "guest_moves_Å": 3.9, "film's_largest_move_Å": 0.4}], "film's_bonds_changed_at_the_end": {"broken": {"Hf–O": 3, "Hf–N": 1}, "made": {"Hf–O": 5}}, "lasting_change_in_the_film_eV": 1.5}}}, "doubts": ["Some of these results are doubtful; see the notes after them."], "notes_on_the_results": {"doubts": ["In cell 1 the guest leaves the film damaged, so a lower way probably exists, which may be a collective one.", "In cell 2 the guest leaves the film damaged, so a lower way probably exists, which may be a collective one."]}, "run_times": ["further relaxations at one charge, in r²SCAN at the searches' cutoff, in our DFT code, 2 runs (111 atoms): 71 to 72 s each on one H100.", "a stretch of the search for hops, in r²SCAN at the searches' cutoff, in our DFT code, 4 runs (111 atoms): 387 to 1,971 s each on one H100.", "searches for saddles and their ends with a learned potential, and not DFT, 4 runs (111 atoms): 274 to 660 s each on one shared H100.", "saddles from proposed paths, in r²SCAN at the searches' cutoff, in our DFT code, 2 runs (111 atoms): 94 to 128 s each on one H100.", "single points in r²SCAN, with the search for lower states, in our DFT code, 8 runs (110 to 111 atoms): 209 to 1,041 s each on 8 vCPUs (AMD EPYC 9755).", "single points in r²SCAN, then r²SCAN+rVV10, then PBEsol, with the search for lower states, in our DFT code, 4 runs (111 atoms): 198 to 268 s each on 8 vCPUs (AMD EPYC 9755).", "single points in HSE06, then DD-PBE0, with the search for lower states, in our DFT code, 4 runs (111 atoms): 18 to 26 s each on one H100.", "relaxations of the film with the guest taken out, in r²SCAN at the searches' cutoff, in our DFT code, 2 runs (110 atoms): 451 to 496 s each on 4 vCPUs (AMD EPYC 9755)."]}